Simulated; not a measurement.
{"formula": "Sr5ZnGa2", "space_group": "I4/mcm", "property": "plasma frequency and Fermi velocity", "method": {"name": "r²SCAN", "program": "The DFT code and BoltzTraP2 26.3.1", "known_error": "In our tests on 28 metals, its plasma frequencies missed the measured ones by 13% in the median and were mostly too high, most of all in the magnets Fe and FeSn, at 1.7 and 2.6 times the measured."}, "notes": ["BoltzTraP2 interpolated the bands from 105 irreducible k-points. The sums over the Fermi surface are at 300 K, without spin–orbit coupling. The plasma frequency is Drude's, unscreened. All electrons are taken to have one mean free path λ, which isn't calculated. Correlations that make electrons heavier are left out.", "These are the figures of the magnetic order that is given, and can change much with that order.", "The remaining notes are on the crystal's structure and ground state.", "r²SCAN can give a metal moments that are too large, or that the real one lacks, and can choose the wrong order."], "values": {"plasma_frequency_eV": 1.62, "rms_fermi_velocity_1e5_m_per_s": 2.73, "resistivity_times_mean_free_path_1e-16_ohm_m2": 54.4, "lowest_plasma_frequency_eV": 1.48, "highest_plasma_frequency_eV": 1.69, "resistivity_times_mean_free_path_along_best_axis_1e-16_ohm_m2": 51.3, "resistivity_times_mean_free_path_along_worst_axis_1e-16_ohm_m2": 61.9, "spin_polarisation_of_current_percent": -14}, "structure": {"cell": {"a": 8.345, "c": 16.468}, "sites": [["Sr", "4c", 0, 0, 0], ["Sr", "16l", 0.1763, 0.6763, 0.1432], ["Zn", "4a", 0, 0, 0.25], ["Ga", "8h", 0.3952, 0.8952, 0]], "relaxed_in": "r²SCAN", "starting_structure": "a calculated one from the Alexandria database"}, "ground_state": {"method": "r²SCAN", "program": "dft", "energy_above_hull_meV_per_atom": 17, "magnetic_order": "ferromagnetic"}, "notes_on_the_results": {"notes": ["The plasma frequency is 1.69 eV in the ab plane and 1.48 along c, with a root mean square of 1.62.", "The resistivity times λ is 51.3 × 10⁻¹⁶ Ω m² in the ab plane and 61.9 along c, with a harmonic mean of 54.4.", "The mean plasma frequency is 1.06 eV for the majority spin and 1.23 eV for the minority spin, which add in squares. In these sums the two spins have 0.19 and 0.30 states per eV and atom, with root-mean-square velocities of 2.86 and 2.64 × 10⁵ m/s. With one relaxation time, the current's spin polarisation is 14%, in favour of the minority spin."]}, "run_times": {"this_property": ["r²SCAN single point with band energies, 5 runs (16 atoms, 147 k-points, spin-polarised): from 35 s (bands at 20 k-points) to 2.2 min (bands at 320 k-points) on 16 vCPUs (AMD EPYC), summing to 6.5 min.", "BoltzTraP2, band interpolation and Boltzmann transport, 3 runs (16 atoms): from 4 s (21 bands, 20 irreducible k-points) to 5 s (23 bands, 46 irreducible k-points) on 4 vCPUs (AMD EPYC), summing to 13 s.", "Together these used 1.7 vCPU-hours."]}}